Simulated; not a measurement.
{"formula": "BaNi2Zn3", "space_group": "Cmcm", "property": "plasma frequency and Fermi velocity", "method": {"name": "r²SCAN", "program": "The DFT code and BoltzTraP2 26.3.1", "known_error": "In our tests on 28 metals, its plasma frequencies missed the measured ones by 13% in the median and were mostly too high, most of all in the magnets Fe and FeSn, at 1.7 and 2.6 times the measured."}, "notes": ["BoltzTraP2 interpolated the bands from 2974 irreducible k-points. The sums over the Fermi surface are at 300 K, without spin–orbit coupling. The plasma frequency is Drude's, unscreened. All electrons are taken to have one mean free path λ, which isn't calculated. Correlations that make electrons heavier are left out."], "structure": {"cell": {"a": 10.488, "b": 7.831, "c": 5.161}, "sites": [["Ba", "4c", 0, 0.1571, 0.25], ["Ni", "8e", 0.3049, 0, 0], ["Zn", "4c", 0, 0.5671, 0.25], ["Zn", "8g", 0.2053, 0.7693, 0.25]], "relaxed_in": "r²SCAN", "starting_structure": "a calculated one from the Open Quantum Materials Database"}, "values": {"plasma_frequency_eV": 3.0, "rms_fermi_velocity_1e5_m_per_s": 3.48, "resistivity_times_mean_free_path_1e-16_ohm_m2": 20.5, "lowest_plasma_frequency_eV": 2.92, "highest_plasma_frequency_eV": 3.11, "resistivity_times_mean_free_path_along_best_axis_1e-16_ohm_m2": 19.2, "resistivity_times_mean_free_path_along_worst_axis_1e-16_ohm_m2": 21.2}, "ground_state": {"method": "r²SCAN", "program": "dft", "energy_above_hull_meV_per_atom": 0, "magnetic_order": "none"}, "notes_on_the_results": {"notes": ["The plasma frequency is 3.11 eV along a, 2.98 along b and 2.92 along c, with a root mean square of 3.00. On their own k-mesh, these sums have 0.50 states per eV and atom at the Fermi level.", "The resistivity times λ is 19.2 × 10⁻¹⁶ Ω m² along a, 21.1 along b and 21.2 along c, with a harmonic mean of 20.5."]}, "run_times": {"this_property": ["r²SCAN single point with band energies, 11 runs (12 atoms, 200 k-points): from 10 s (bands at 75 k-points) to 72 s (bands at 991 k-points) on 16 vCPUs, summing to 4.6 min.", "BoltzTraP2, band interpolation and Boltzmann transport, 5 runs (12 atoms, 5 bands): from 3 s (75 irreducible k-points) to 59 s (2,974 irreducible k-points) on 4 vCPUs (AMD EPYC), summing to 74 s.", "Together these used 79 vCPU-minutes."]}}